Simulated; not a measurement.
{"formula": "Ti2Rh3Pd3", "space_group": "Pmmm", "property": "orbital make-up of the electronic states", "method": {"name": "r²SCAN, with Löwdin's projections of the states", "program": "our DFT code", "known_error": "In our tests on 61 crystals, our DFT code and VASP agreed within 0.05 eV on a centre and 1 point on a share nine times in ten, but another choice of orbitals often changes a share by 10 to 60% of itself, and typically moves a centre by 0.1 eV, or by 0.3 for an early metal's d and 0.7 for a metal's p."}, "notes": ["Our DFT code projects the states on free atoms' orbitals, made orthogonal by Löwdin's method, and our own script averages over energy, so counts and shares are approximate.", "A shell's centre is the mean energy of the middle 80% of its filled states, over all its element's atoms, and its marks are the means around their 10% and 90% points. Its count includes its share of the bonds, so a formally empty shell has one too.", "Energies are from the Fermi level, and states are counted down to −12 eV, or −17 for Ti 3d. A shell may have gaps between its marks, so its centre is a mean and needn't be a level. Weight in a distant band can pull a mark far out, and the centre too.", "Densities of states are of both spins, and are converged to about 5%, except beside narrow peaks and in dips. Those at the Fermi level are averaged over about 0.1 eV, so beside a steep edge they take in its tail.", "The rest of the states lies in shells that aren't named, such as most elements' outer s, or in no orbital, as between the atoms. Most metals' empty p shells aren't projected on, so their neighbours' counts and shares take in part of that weight."], "values": {"filled_shells": {"Ti 3d": {"electrons_per_atom": 2.7, "centre_eV": -2.45, "lower_mark_eV": -5.0, "upper_mark_eV": -0.4}, "Rh 4d": {"electrons_per_atom": 8.3, "centre_eV": -2.65, "lower_mark_eV": -4.9, "upper_mark_eV": -0.8}, "Pd 4d": {"electrons_per_atom": 9.2, "centre_eV": -3.55, "lower_mark_eV": -5.2, "upper_mark_eV": -1.4}}, "states_at_the_fermi_level_per_eV_per_atom": 0.9, "mean_states_per_eV_per_atom_in_ranges_from_the_fermi_level": {"−1.5 to 0 eV": 1.02, "−0.3 to 0 eV": 0.85, "0 to 0.3 eV": 0.81, "0 to 1.5 eV": 0.78}, "shares_at_the_fermi_level_percent": {"Rh 4d": 51, "Pd 4d": 29, "Ti 3d": 12, "the rest": 9}, "states_at_the_fermi_level_per_eV_per_atom_of_its_element": {"Ti 3d": 0.42, "Rh 4d": 1.22, "Pd 4d": 0.69}}, "structure": {"cell": {"a": 3.859, "b": 3.915, "c": 7.582}, "sites": [["Ti", "2q", 0, 0, 0.2438], ["Rh", "1b", 0.5, 0, 0], ["Rh", "1d", 0.5, 0, 0.5], ["Rh", "1e", 0, 0.5, 0], ["Pd", "1g", 0, 0.5, 0.5], ["Pd", "2t", 0.5, 0.5, 0.2488]], "relaxed_in": "r²SCAN", "starting_structure": "a calculated one from the Alexandria database"}, "ground_state": {"method": "r²SCAN", "program": "our DFT code", "energy_above_hull_meV_per_atom": 42, "magnetic_order": "none"}, "notes_on_the_results": {"notes": ["Within 1.5 eV of the Fermi level the density of states, per eV and atom and averaged over about 0.1 eV, is highest (2.12) at +1.40 eV. Within 1.5 eV of the Fermi level it is lowest (0.11) at +0.75 eV."]}, "run_times": {"this_property": ["Our DFT code, r²SCAN single point with density of states (8 atoms, 405 k-points, 2,601-point k-mesh for the density of states): 23 s on 16 vCPUs (AMD EPYC)."]}}